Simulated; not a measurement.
{"formula": "Ba2TmInSe5", "space_group": "Cmc2_1", "property": "band gap", "method": {"name": "HSE06, without phonons or spin–orbit coupling", "program": "our DFT code", "known_error": "In our tests on six semiconductors with 4f electrons in the core, HSE06's gap was narrower than the measured one, mostly an edge of absorption, by 0.35 eV on average and by up to 0.6."}, "notes": ["Real 4f levels can lie within the gap, and absorb light below it.", "The gap with spin–orbit coupling isn't calculated, since our PAW files with 4f electrons in the core are only scalar-relativistic.", "Spin–orbit coupling, which is left out, may narrow this gap.", "The remaining notes are on the crystal's structure and ground state.", "Tm is calculated as trivalent, with its 4f electrons held in the core, so their moment and levels are left out. Its PAW file is pslibrary's, regenerated with an added f projector that was set by agreement with VASP.", "Tm's empty 4f level may really lie below the conduction band, and narrow the gap."], "structure": {"cell": {"a": 4.24, "b": 18.746, "c": 13.303}, "sites": [["Ba", "4a", 0, 0.1178, 0], ["Ba", "4a", 0, 0.1334, 0.3689], ["Tm", "4a", 0, 0.2108, 0.6641], ["In", "4a", 0, 0.4478, 0.2445], ["Se", "4a", 0, 0.0515, 0.6304], ["Se", "4a", 0, 0.2911, 0.0268], ["Se", "4a", 0, 0.3119, 0.3108], ["Se", "4a", 0, 0.3551, 0.6816], ["Se", "4a", 0, 0.495, 0.9158]], "relaxed_in": "r²SCAN+rVV10", "starting_structure": "a calculated one from the Open Quantum Materials Database"}, "values": {"band_gap_eV": 2.08, "gap_type": "direct", "valence_top_at": "Γ", "conduction_bottom_at": "Γ", "least_direct_gap_eV": 2.08, "band_gap_with_spin_orbit_eV": null}, "ground_state": {"method": "r²SCAN+rVV10", "program": "our DFT code", "energy_above_hull_meV_per_atom": 0, "band_gap_eV": 1.63, "magnetic_order_without_4f_moments": "none"}, "run_times": {"this_property": ["Our DFT code, HSE06 single point with band energies (18 atoms, 20 k-points, bands at 2 k-points): 3.1 min on 32 vCPUs (AMD EPYC)."]}}